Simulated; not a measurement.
{"subject": "AlN with Se on 1.39% of the N sites (6.7×10²⁰ cm⁻³)", "series": ["Dopants on 1.39% of the N sites of AlN (6.7×10²⁰ cm⁻³)", "Se on N in AlN"], "host": {"name": "AlN", "space_group": "P6_3mc", "conventional_vectors_ang": {"a": [3.107, 0.0, 0.0], "b": [-1.554, 2.691, 0.0], "c": [0.0, 0.0, 4.979]}, "about": "Its lattice was relaxed beforehand in our DFT code, with r²SCAN.", "conduction_edge_at": "Γ", "valence_edge_at": "Γ"}, "cell": {"about": "One neutral dopant in a periodic cell with the undoped lattice, so the dopants form an ordered array, all of them substitutional, with no pairs, clusters or compensating defects. It doesn't show whether so much can be dissolved, or how much of it would be active in a real sample. In particular, one neutral dopant can't form a negative DX centre by taking another's electron.", "formula": "Al72N71Se", "nearest_dopants_apart_ang": 10.8, "vectors_ang": [[9.321, -5.382, 0.0], [0.0, -10.763, 0.0], [0.0, 0.0, -14.937]]}, "structure": {"method": "r²SCAN in VASP 6.6.1 (our patched build), on a k-mesh of 3×3×3, through Γ, with our own optimiser. PBEsol first relaxed 6 starts with no symmetry in a cell of 72 atoms: the dopant on its site, with its neighbours moved out or in, with a bond broken in either of two ways, and shaken. r²SCAN then relaxed the lowest few there, each with the symmetry that it nearly had, and the best once more with no symmetry and a bond stretched. The lowest, and up to three others that might be lower at this concentration, were then relaxed in this cell. A form with less symmetry is taken only if it's lower by about 0.03 eV. In r²SCAN, a dopant whose valence differs from the replaced atom's began with a moment, and unless one is given lost it, or was lower without it. A hybrid's own relaxation, which wasn't run, might trap a carrier that this leaves free.", "site": "N site, beside 4 Al", "point_group": "m", "keeps_the_site's_symmetry": false, "dopant's_move_ang": 0.11, "bonds_ang": ["Al 2.280", "Al 2.280", "Al 2.327", "Al 2.357"], "moment_bohr_magnetons": 1.0, "the_replaced_atom's_bonds_ang": ["Al 1.888", "Al 1.888", "Al 1.888", "Al 1.900"], "atoms_near_the_dopant_ang": ["Se 0.000 0.000 0.000", "Al 1.905 -1.014 0.736", "Al 0.074 2.157 0.736", "Al 0.083 0.048 -2.325", "Al -1.921 -1.109 0.798", "N -3.088 0.116 -0.030", "N -1.444 -2.732 -0.030", "N -1.509 -0.871 -2.569", "Al 0.095 0.055 3.108", "N -1.480 -0.854 2.627", "N 1.684 -0.874 -2.546", "N 0.086 1.895 -2.546", "N 1.705 -2.706 0.025", "N -1.491 2.829 0.025", "N 1.684 -0.866 2.581", "N 0.093 1.891 2.581", "N 1.649 2.792 0.024", "N 3.242 0.032 0.024", "Al -3.024 0.058 -1.901", "Al -1.462 -2.647 -1.901", "Al -3.010 1.857 0.616", "Al 0.104 -3.535 0.616", "Al 1.660 -2.649 -1.886", "Al -1.464 2.762 -1.886", "Al 3.167 1.828 0.617", "Al 1.639 2.749 -1.887", "Al 3.201 0.044 -1.887"], "other_forms": [{"energy_over_it_eV": 0.47, "site": "N site, beside 4 Al", "point_group": "3m", "keeps_the_site's_symmetry": true, "dopant's_move_ang": 0.03, "bonds_ang": ["Al 2.304", "Al 2.304", "Al 2.304", "Al 2.330"], "moment_bohr_magnetons": 0.78}]}, "lattice_strain": {"method": "r²SCAN in VASP 6.6.1 (our patched build): the doped cell's stress, less the undoped cell's and corrected for the plane waves' cutoff and the forces left on its atoms, over the host's stiffness. This is the strain that would free the cell, to first order, averaged over the dopant's orientations. It includes the free carriers' own effect. The bands below are at the undoped lattice, and the gap's further change is the undoped host's under this strain, in r²SCAN.", "known_error": "Against measured lattices, for 17 dopants in Si, Ge, diamond, GaAs, GaSb and two oxides, the median error in the strain over the dopants' density was 0.25 Å³, or 9%, with every sign right, which passed our check. In those oxides, Nb's in SrTiO₃ was 1% too large, and Sn's in In₂O₃ 37% too small. It has no layered host.", "mean_linear_strain_percent": 0.403, "by_axis_percent": {"across c": 0.349, "along c": 0.512}, "linear_strain_over_the_dopants'_density_ang3": 6.05, "gap's_further_change_eV": -0.102}, "bands": {"method": "Each method is a self-consistent run in VASP 6.6.1 (our patched build) on the structure above, with a Gaussian smearing of 0.08 eV and no spin–orbit coupling. Our own script unfolds its orbitals by projecting them on the host's Bloch states. A doped cell's band edge is where most of the weight of the host's edge state has gone, so the dopant's own states may lie in the gap beyond it. Where the dopant splits degenerate states, an edge or valley is the mean of those that fold onto one k-point of the cell. Changes are from the same cell with no dopant, and an edge's own shift is against the mean potential at the cores of the host's atoms beyond the dopant's neighbours. A share on an atom is that of the weight within all the atoms' spheres. Carriers count as free where over half of their orbital (or 35%, if that gives a whole number of them) lies on the host's few states nearest the edge, or nearly all on its nearest dozen, and the edge itself holds some. Two filled orbitals that share one such state evenly count as one. The plane waves reach 430 eV, with the PAW files Al_GW, N_GW and Se_GW. The array folds host states near the conduction edge onto each other, and the dopant's self-consistent potential mixes them. The scattering potential is the root-mean-square matrix element between those that first become nearly level, about 0.50 eV from the edge and 0.42 Å⁻¹ apart, times the cell's volume. Where a second band is nearly level at the same wavevector, the mean includes the element with it too, which may be zero by symmetry. In the Born approximation the rate of scattering between them goes as its square. It isn't a mobility, and says nothing of scattering between other states. It's left out where the dopant mixes them strongly with further levels. Levels are from the doped cell's valence edge, and their ranges are over the k-points that were run. The dopant's own are the states with over a quarter of their weight on it, within the energies that were looked at.", "known_error": "Which of a dopant's carriers are bound, and its own levels, weren't checked against measurements, and one dopant in a cell can't be a mixture of charge states. Mo on 6.25% of In₂O₃'s In sites has no free electrons here in HSE06, though measured Mo-doped films have 2 to 5×10²⁰ cm⁻³. In our tests on F in ZnO and Al in Si, a cutoff of 620 eV with finer grids moved the meta-GGAs' change of gap, Fermi level and mass by at most 1%. For Al in 54 atoms of Si, a finer k-mesh moved HSE06's by 3%, 1% and under 1%. The array's shape matters. For 147 dopants in two shapes of cell, scaled to one concentration, r²SCAN's change of gap differed by a median of 0.012 eV (28% of it), and for one in ten by over 0.04 eV, or more than its own size.", "r²SCAN, a meta-GGA": {"k_mesh": "3×3×3, through Γ", "spin": "It was started with a moment, and the array's moments are all parallel. An edge's level is the two spins' mean.", "outcome": "It gives no free carriers.", "moment_bohr_magnetons": {"cell": 1.0, "in_the_dopant's_sphere": 0.0, "in_its_neighbours'": 0.13}, "undoped_gap_eV": 4.882, "gap_change_eV": 0.001, "conduction_edge": {"shift_eV": 0.026, "weight_kept_percent": 83, "on_the_dopant_percent": 0.5, "split_in_the_majority_spin_between": [{"shift_eV": -1.068, "weight_percent": 12}, {"shift_eV": 0.095, "weight_percent": 83}], "minority_spin_over_majority_eV": -0.138}, "valence_edge": {"shift_eV": 0.026, "weight_kept_percent": 76, "on_the_dopant_percent": 7.4, "split_in_the_majority_spin_between": [{"shift_eV": -0.327, "weight_percent": 9}, {"shift_eV": 0.021, "weight_percent": 76}, {"shift_eV": 0.064, "weight_percent": 12}], "minority_spin_over_majority_eV": 0.009}, "gap_between_the_cell's_filled_and_empty_bands_at_the_k_points_run_eV": 0.879, "conduction_band_at_the_level_that_one_electron_for_each_dopant_would_reach": {"slope_over_the_undoped_band's": 0.92, "at_each_pair_of_k_points": [0.96, 0.92, 0.92, 0.92], "with_only_the_seven_nearest_put_down_to_the_array": 0.89, "with_the_array's_own_slowing": 0.83, "weight_kept_percent": 82, "on_the_dopant_percent": 1.0, "mostly_in_its_shell": "d", "on_the_replaced_atom_when_undoped_percent": 0.7}, "scattering_potential_for_electrons_eV_ang3": 100.0, "impurity_bands_in_the_gap": [{"spin": "majority", "mean_eV": 3.89, "range_eV": [3.79, 3.93], "filled_percent": 100, "on_the_dopant_percent": 0, "on_its_neighbours_percent": 23, "can_hold_electrons": 1}], "energies_looked_at_eV": [-1.2, 7.8], "notes": ["The cell's own gap is narrower than that between these edges, since other states lie between them."]}, "TASK, a meta-GGA made for band gaps": {"k_mesh": "3×3×3, through Γ", "spin": "It was started with a moment, and the array's moments are all parallel. An edge's level is the two spins' mean.", "outcome": "It gives no free carriers.", "moment_bohr_magnetons": {"cell": 1.0, "in_the_dopant's_sphere": 0.0, "in_its_neighbours'": 0.14}, "undoped_gap_eV": 5.874, "gap_change_eV": -0.017, "conduction_edge": {"shift_eV": 0.002, "weight_kept_percent": 86, "on_the_dopant_percent": 0.4, "split_in_the_majority_spin_between": [{"shift_eV": -1.624, "weight_percent": 8}, {"shift_eV": 0.07, "weight_percent": 86}], "minority_spin_over_majority_eV": -0.134}, "valence_edge": {"shift_eV": 0.019, "weight_kept_percent": 77, "on_the_dopant_percent": 7.3, "split_in_the_majority_spin_between": [{"shift_eV": -0.34, "weight_percent": 9}, {"shift_eV": 0.026, "weight_percent": 89}], "minority_spin_over_majority_eV": 0.012}, "gap_between_the_cell's_filled_and_empty_bands_at_the_k_points_run_eV": 1.454, "conduction_band_at_the_level_that_one_electron_for_each_dopant_would_reach": {"slope_over_the_undoped_band's": 0.89, "at_each_pair_of_k_points": [0.88, 0.9, 0.89, 0.89], "with_only_the_seven_nearest_put_down_to_the_array": 0.84, "with_the_array's_own_slowing": 0.76, "weight_kept_percent": 76, "on_the_dopant_percent": 1.2, "mostly_in_its_shell": "d", "on_the_replaced_atom_when_undoped_percent": 0.8}, "impurity_bands_in_the_gap": [{"spin": "majority", "mean_eV": 4.31, "range_eV": [4.23, 4.34], "filled_percent": 100, "on_the_dopant_percent": 0, "on_its_neighbours_percent": 23, "can_hold_electrons": 1}], "energies_looked_at_eV": [-1.2, 8.8], "notes": ["The cell's own gap is narrower than that between these edges, since other states lie between them."]}, "LAK, a meta-GGA made for gaps and bonding": {"k_mesh": "3×3×3, through Γ", "spin": "It was started with a moment, and the array's moments are all parallel. An edge's level is the two spins' mean.", "outcome": "It gives no free carriers.", "moment_bohr_magnetons": {"cell": 1.0, "in_the_dopant's_sphere": 0.0, "in_its_neighbours'": 0.13}, "undoped_gap_eV": 5.366, "gap_change_eV": -0.011, "conduction_edge": {"shift_eV": 0.012, "weight_kept_percent": 86, "on_the_dopant_percent": 0.4, "split_in_the_majority_spin_between": [{"shift_eV": -1.437, "weight_percent": 9}, {"shift_eV": 0.079, "weight_percent": 86}], "minority_spin_over_majority_eV": -0.133}, "valence_edge": {"shift_eV": 0.023, "weight_kept_percent": 79, "on_the_dopant_percent": 6.7, "split_in_the_majority_spin_between": [{"shift_eV": -0.331, "weight_percent": 8}, {"shift_eV": 0.019, "weight_percent": 79}, {"shift_eV": 0.065, "weight_percent": 10}], "minority_spin_over_majority_eV": 0.009}, "gap_between_the_cell's_filled_and_empty_bands_at_the_k_points_run_eV": 1.268, "conduction_band_at_the_level_that_one_electron_for_each_dopant_would_reach": {"slope_over_the_undoped_band's": 0.9, "at_each_pair_of_k_points": [0.96, 0.9, 0.9, 0.9], "with_only_the_seven_nearest_put_down_to_the_array": 0.86, "with_the_array's_own_slowing": 0.79, "weight_kept_percent": 78, "on_the_dopant_percent": 1.0, "mostly_in_its_shell": "d", "on_the_replaced_atom_when_undoped_percent": 0.7}, "impurity_bands_in_the_gap": [{"spin": "majority", "mean_eV": 3.99, "range_eV": [3.9, 4.02], "filled_percent": 100, "on_the_dopant_percent": 0, "on_its_neighbours_percent": 23, "can_hold_electrons": 1}], "energies_looked_at_eV": [-1.2, 8.2], "notes": ["The cell's own gap is narrower than that between these edges, since other states lie between them."]}, "no_result": {"HSE06": "It wasn't run in this cell."}, "agreement": "The methods agree on the number of free carriers. At the undoped lattice the gap changes by no more than 0.01 eV in r²SCAN, and narrows in TASK and LAK."}, "run_times": ["PBEsol relaxation of a doped cell in VASP, 6 runs (72 atoms): 129 to 318 s each on 8 vCPUs (AMD EPYC, Intel Xeon).", "r²SCAN relaxation of a doped cell in VASP, 6 runs (72 to 144 atoms): 802 to 10,343 s each on 32 vCPUs (AMD EPYC, Intel Xeon).", "r²SCAN bands of the doped cell in VASP (144 atoms): 2,741 s on 32 vCPUs (Intel Xeon).", "r²SCAN bands of the undoped cell in VASP (144 atoms): 702 s on 32 vCPUs (AMD EPYC).", "TASK bands of the doped cell in VASP (144 atoms): 2,559 s on 32 vCPUs (AMD EPYC).", "TASK bands of the undoped cell in VASP (144 atoms): 846 s on 32 vCPUs (Intel Xeon).", "LAK bands of the doped cell in VASP (144 atoms): 2,633 s on 32 vCPUs (AMD EPYC).", "LAK bands of the undoped cell in VASP (144 atoms): 927 s on 32 vCPUs (AMD EPYC).", "r²SCAN stress of the doped cell in VASP (144 atoms): 4,067 s on 32 vCPUs (Intel Xeon).", "r²SCAN stress of the undoped cell in VASP (144 atoms): 2,342 s on 32 vCPUs (AMD EPYC)."]}